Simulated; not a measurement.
{"material": "amorphous Al₄₈Si₄₅Y₇ oxide", "family": "silicate, aluminate and oxynitride glasses", "design": {"Al": 48, "Mg": 0, "Sr": 0, "La": 0, "Y": 7, "Sc": 0, "Ta": 0, "Ti": 0, "nitrogen": 0}, "nominal_atomic_percent": {"Al": 17.61, "Si": 16.51, "Y": 2.57, "O": 63.3}, "method": "A learned potential (a NEP fitted to r²SCAN) cooled 16 melts of about 399 atoms from 3664 K at 7 K/ps in LAMMPS. Anions were kept from pairing in the melts, and any percentage of N in the name is of the anions. The densities and neighbours are the potential's, at 300 K, over the 16 that stayed amorphous. The mean coordination counts the anions around a cation, which lie within 2.4 Å of Al, 2.1 Å of Si and 3 Å of Y. The neighbours are counted in the same way. The rest are means over small cells, which the potential quenched faster. r²SCAN in the DFT code relaxed the atoms without spin, in a cell whose volume the potential had set, and HSE06 was run on the result. A gap lies between a cell's highest filled and lowest empty levels at Γ, so tail and defect states count. The formation energy is from the elements' crystals and O₂ and N₂ molecules, with no correction. The quench is many orders of magnitude faster than any real melt's, and the glass has no hydrogen or pores, so a deposited film may be denser or lighter. This composition may crystallise or unmix when it is really melted.", "check_against_measurements": {"summary": "This method's density was compared with 56 measurements on bulk silicate, aluminate and oxynitride glasses, of which 23 were new after the potential's last refit. It was 4% low on average and 11% low at worst, in the only glass with Ta, and a change between two glasses was off by 3.7% (root mean square). Only one glass had Ti, and every one with nitrogen also had Mg, Sr, Sc, Y or La. The number density is the same quantity over the known mean mass, so it has the same errors. No deposited film was compared, and nor was any gap, formation energy or coordination number.", "properties": {"density": {"bar": "met", "least_change_taken_as_resolved": "8%"}, "number density": {"bar": "met", "least_change_taken_as_resolved": "8%"}}}, "density_g_per_cm3": {"mean": 2.692, "standard_error": 0.011}, "atoms_per_nm3": {"mean": 74.35, "standard_error": 0.297}, "mean_coordination": {"mean": 4.326, "standard_error": 0.011}, "formation_energy_ev_per_atom": {"mean": -3.054, "standard_error": 0.002}, "r2scan_gap_ev": {"mean": 4.56, "standard_error": 0.077}, "hse06_gap_ev": {"mean": 5.666, "standard_error": 0.079}, "each_glass_density_g_per_cm3": [2.64, 2.753, 2.699, 2.733, 2.676, 2.66, 2.706, 2.635, 2.697, 2.786, 2.721, 2.715, 2.714, 2.619, 2.646, 2.669], "neighbours": {"Al": {"O": {"number": 4.271, "distance_angstrom": 1.807}}, "Si": {"O": {"number": 4.008, "distance_angstrom": 1.63}}, "Y": {"O": {"number": 6.75, "distance_angstrom": 2.401}}}, "small_cells": {"asked": 6, "relaxed": 6, "with_hse06": 6, "whose_relaxation_ended_early": 0, "with_crystalline_order": 0}, "run_times": ["a learned potential's quench at 7 K/ps in LAMMPS, 4 melts to a run, 4 runs (398 to 403 atoms): 4,520 to 4,750 s each on 4 vCPUs (AMD EPYC).", "a learned potential's quench of 6 small cells in LAMMPS (79 atoms): 179 s on 4 vCPUs (AMD EPYC).", "r²SCAN relaxation, 6 runs (79 atoms): 18 to 70 s each on 16 vCPUs (AMD EPYC, Intel Xeon).", "r²SCAN single point, 6 runs (79 atoms): 5 to 17 s each on 16 vCPUs (AMD EPYC, Intel Xeon).", "HSE06 single point, 6 runs (79 atoms): 15 to 51 s each on 16 vCPUs (AMD EPYC, Intel Xeon)."]}